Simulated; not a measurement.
{"formula": "RhPt3Ga", "space_group": "Cmcm", "property": "optical response and colour of a metal", "method": {"name": "r²SCAN", "program": "dft", "known_error": "In our tests on 21 metals, its reflectance near 633 nm missed the measured one by 4 percentage points in the median, but by 19 to 28 in copper, TiN and AuAl₂, and in an earlier test by 38 in VN."}, "notes": ["The spectrum is that of independent particles, without local fields or spin–orbit coupling. The free electrons' damping isn't calculated, but taken as 0.1 eV. The transitions between bands are smeared by 0.1 eV, and their lifetimes, which would smooth peaks and dips, are left out.", "A reflectance is a flat surface's at normal incidence, and the colour is that of its mirror reflection in daylight. They and ε are means over polarisations. The film is free-standing and has that mean ε, and the sunlight is AM1.5G. The sphere is far smaller than the wavelength, and a value for a range is a mean over photon energy.", "The lowest plasmon is taken as the first energy at which ε₁ rises through zero with an ε₂ under 2, or under 5 if that zero is sharp."], "structure": {"cell": {"a": 3.924, "b": 19.391, "c": 3.868}, "sites": [["Rh", "4c", 0, 0.1519, 0.25], ["Pt", "4c", 0, 0.5555, 0.25], ["Pt", "4c", 0, 0.747, 0.25], ["Pt", "4c", 0, 0.9487, 0.25], ["Ga", "4c", 0, 0.3523, 0.25]], "relaxed_in": "r²SCAN", "starting_structure": "a calculated one from the Alexandria database"}, "values": {"unscreened_plasma_energy_of_free_electrons_eV": 3.88, "least_unscreened_plasma_energy_over_polarisations_eV": 1.99, "polarisation_of_plasmon_and_onset": "along a", "lowest_plasmon_eV": null, "interband_onset_eV": null, "reflectance_percent": {"450 nm": 61, "550 nm": 66, "633 nm": 67, "650 nm": 67}, "permittivity_at_633_nm": {"ε1": -10, "ε2": 32}, "interband_ε2": {"0.5 eV": 87, "0.75 eV": 73, "1 eV": 61, "1.25 eV": 56, "1.5 eV": 40, "2 eV": 30, "3 eV": 16, "5 eV": 6.2}, "plasmonic_quality_−ε1/ε2_at_633_nm": 0.32, "colour_CIELAB": {"L*": 85, "a*": 0, "b*": 4, "C*": 4}, "sunlight_absorbed_by_an_opaque_piece_percent": 32, "daylight_through_a_10_nm_film_percent": 15, "width_of_hyperbolic_range_eV": 0.0, "absorption_of_a_small_sphere_in_water_um2_per_um3": {"400 to 700 nm": 12, "700 to 1350 nm": 3.1}, "mean_interband_ε2_from_800_to_2500_nm": 62}, "ground_state": {"method": "r²SCAN", "program": "dft", "energy_above_hull_meV_per_atom": 57, "magnetic_order": "none"}, "notes_on_the_results": {"notes": ["The free electrons' plasma energy is 3.88 eV (4.6 along a, 2.0 along b and 4.5 along c). The plasmon is given for light polarised along a, where the crystal conducts best. That polarisation's ε₁ first rises through zero at 5.83 eV, but with an ε₂ of 5.1 that is too damped to count as a plasmon. That polarisation has no plasmon up to 24 eV.", "For light polarised along a, the ε₂ of the transitions between bands is already over 1 at 0.3 eV, the lowest energy that is looked at, so no onset is given.", "At 633 nm, depending on the polarisation, it reflects 69% along a, 64% along b and 69% along c, a contrast of 5 points.", "The absorption of a small sphere of it in water has no strong, clear peak between 0.5 and 5 eV, but rises to 80 μm² per μm³ by 5 eV. The sphere's plasmon needs ε₁ near −3.5 and a small ε₂.", "From 0.3 eV, the lowest energy that is looked at, to 1.22 eV, ε₁ is negative for one polarisation and positive for another, and that is the widest of several such stretches. But to count as hyperbolic it has to be larger in size than ε₂ in both, and no such range is 0.05 eV wide. Within that stretch it comes nearest at 0.47 eV, where ε is −90 + 109i along a, 29 + 102i along b and −56 + 104i along c."]}, "run_times": {"this_property": ["r²SCAN single point with independent-particle optics (10 atoms, 432 k-points, 216-point k-mesh for the optics, 172 bands, k·p interpolation between the k-points): 4.0 min on 4 vCPUs (Intel Xeon)."]}}